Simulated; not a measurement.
{"material": "amorphous SiO₂/largely crystalline HfO₂ with an oxide layer of 50% V and 50% Y, at 3.6×10¹⁴ cations/cm²", "family": "thinner and thicker dipole layers between amorphous silica and largely crystalline hafnia", "design": {"dopant": "V", "codopant": "Y", "share": 50, "cations": 4}, "added_cations_1e14_per_cm2": {"V": 1.81, "Y": 1.81}, "method": "Learned potentials made this structure. NEP89 quenched the two films, and PET-MAD relaxed them, and then, with every mass set to 25 u, melted the middle of the stack at 5000 K, held it at 3200 K for 4.5 ps, cooled it to 1400 K in 9 ps and then to 100 K, and relaxed it. r²SCAN at 500 eV (PAW, Γ point, dipole correction) then relaxed it for up to 12 steps, towards 0.12 eV/Å. Atoms tagged 0 stayed where the potentials put them, and those tagged 2 moved as one body. The undoped stacks' and crystalline oxides' values were calculated beforehand in the DFT code, with the same PAW files. A threshold shift is the vacuum step of a blank, which is the same stack with a layer of HfO₂, less this stack's. The blank's layer has as many cations as this one. What HSE06 adds to the blank is taken from a blank with eight. No cell was tested for whether bonds still join the silica to the hafnia.", "check_against_measurements": "At this dose the method failed its check. With La, Al and Y, mean shifts from the blank were 0.165 V off, where predicting no shift gives 0.166, though the three came out in the measured order. From the stack with no layer, which wasn't the check's zero, they were 0.05 V off. The measured values were interpolated or scaled from other doses, and the other elements and quantities are unchecked at this one. No measured shift was compared for V. Measured with Y alone, in other stacks: −0.14 V for 0.1 nm of its oxide, and −0.22 V for 0.7 nm (Zheng et al., IEEE Transactions on Electron Devices, 2022).", "limits": "There is no silicon channel, gate metal or fixed charge, and the layer was put at the interface by hand. The potentials have no explicit long-range electrostatics. PET-MAD's energies favour large dipoles more than r²SCAN's do, so it probably exaggerates differences between layers. The slab's free faces can set its gap. The melt's height is fixed by an assumed volume for each oxide, which the added thickness mostly repeats.", "note": "This is one small glass. Its step scatters from glass to glass by 0.6 to 1.2 V, depending on the layer, so only the mean of many is a prediction. A state's shares are as the DFT code divides it among the atoms, and another division would give other shares.", "zero_of_the_shifts": "The blank only adds HfO₂ to HfO₂, which should shift nothing, yet its vacuum step lies 0.21 ± 0.05 V from that of the stack with no layer, for an unknown cause. So the zero of these shifts is unsure by about that much, and those from the blank were mostly more negative than the measured ones. This layer's mean shift is negative from the blank and positive from the stack with no layer, so the calculation doesn't show which way it moves a threshold.", "threshold_shift_of_all_cells_V": {"mean": -0.202, "standard_error": 0.075, "cells": 128, "mean_from_the_stack_with_no_layer": 0.011}, "r2SCAN": {"vacuum_step_hafnia_less_silica_eV": -1.944, "slab_gap_eV": 2.349, "highest_filled_state_shares": {"O": 0.95, "Si": 0.04, "Hf": 0.01, "Y": 0.0, "V": 0.0}, "lowest_empty_state_shares": {"O": 0.28, "Si": 0.0, "Hf": 0.05, "Y": 0.01, "V": 0.66}, "threshold_shift_V": 1.653, "largest_force_left_eV_per_angstrom": 0.08, "dopants": {"V": {"effective_coordination_number": 3.72, "oxygen_bond_angstrom": 1.716, "share_of_its_oxygens_on_Si": 0.0, "share_of_its_oxygens_on_Hf": 0.88}, "Y": {"effective_coordination_number": 5.05, "oxygen_bond_angstrom": 2.251, "share_of_its_oxygens_on_Si": 0.36, "share_of_its_oxygens_on_Hf": 0.64}}, "Si_O_Si_bridges": 46, "oxygens_on_one_Si": 6, "O_O_bonds": 0}, "structure_from_the_learned_potentials": {"cell_angstrom": [10.5, 10.5, 28.0], "elements": "O O O O Si O O Si O Si O Si O O O O O Si Si O O Si Si Si O Si O O O Si O O O Si Si O O O Si O Si O O Si O Si O O Si O O O O O Si O O O O O O Si O Si Si O O O Si O O Si O O Hf O O O O O Hf O Hf Hf O O O Hf Hf O Hf Hf O O Hf Hf O O O O O O O O O Hf O O Hf Hf O O O O O O O Hf O O O Hf Hf Hf O Hf Hf O O O Hf O O O Hf O O O Hf O Hf O Hf O O O O Y Y O V O O O V O", "tags": "111010101100111010101010011111110101000001110000000000011001110011110001112212122212112122222111111122121221212212112121112111222212211221112122111111111111", "positions_angstrom": [[4.437, 7.25, 10.325], [7.511, 8.005, 9.871], [9.685, 2.291, 12.238], [5.884, 2.443, 5.59], [0.483, 1.52, 11.535], [0.564, 1.267, 5.505], [7.349, 1.378, 12.136], [8.22, 1.629, 8.39], [9.22, 6.191, 9.258], [3.445, 5.862, 10.481], [4.979, 0.571, 7.356], [3.121, 4.092, 7.773], [8.936, 8.589, 11.929], [0.362, 8.747, 9.957], [9.324, 2.103, 17.647], [8.508, 2.124, 5.351], [6.324, 7.399, 12.3], [9.2, 8.319, 5.968], [1.627, 8.152, 9.098], [8.0, 7.351, 5.362], [5.692, 0.704, 10.057], [5.835, 0.018, 8.609], [7.663, 7.725, 11.457], [1.862, 1.843, 8.868], [3.276, 1.653, 5.722], [4.262, 8.125, 8.96], [8.276, 1.768, 9.969], [3.394, 4.78, 9.235], [0.194, 5.634, 11.51], [1.206, 6.395, 12.522], [8.961, 3.947, 10.422], [2.736, 6.172, 12.018], [7.012, 6.582, 7.639], [9.354, 5.446, 10.663], [3.934, 6.487, 6.26], [2.989, 9.072, 9.239], [9.583, 1.3, 7.587], [5.411, 6.386, 5.566], [4.66, 1.943, 6.54], [0.157, 7.94, 5.318], [6.974, 6.236, 6.037], [0.152, 10.492, 11.913], [3.104, 1.69, 9.907], [8.325, 2.705, 11.299], [1.915, 0.639, 7.776], [9.534, 1.0, 5.984], [1.792, 3.168, 7.905], [2.84, 7.321, 5.401], [8.152, 7.243, 8.599], [7.395, 0.229, 8.202], [2.162, 9.77, 5.515], [4.149, 7.168, 7.702], [7.429, 4.682, 5.719], [3.195, 5.057, 6.485], [1.643, 8.293, 5.898], [3.11, 10.174, 11.794], [2.048, 6.725, 9.702], [9.048, 9.944, 5.716], [7.467, 2.858, 7.632], [8.139, 6.11, 11.584], [5.805, 9.823, 12.334], [5.884, 0.758, 11.678], [4.41, 3.12, 7.629], [1.981, 0.748, 6.13], [3.215, 1.25, 11.504], [0.581, 1.773, 9.923], [5.568, 8.964, 8.68], [1.889, 1.977, 12.192], [7.337, 3.072, 6.024], [9.196, 7.953, 7.57], [1.437, 8.235, 7.495], [10.492, 8.955, 11.53], [3.892, 7.675, 14.62], [10.299, 4.064, 16.339], [2.208, 0.503, 22.254], [0.456, 6.902, 22.678], [8.274, 5.743, 17.558], [2.212, 9.75, 20.67], [7.508, 3.379, 19.042], [5.709, 9.758, 20.666], [9.207, 0.505, 22.252], [5.708, 7.23, 20.867], [2.27, 4.637, 18.589], [5.708, 0.507, 22.25], [7.202, 7.801, 19.027], [9.761, 1.345, 15.161], [5.708, 1.98, 20.86], [8.194, 1.996, 14.022], [7.459, 8.344, 21.15], [7.459, 4.462, 22.623], [5.708, 5.757, 22.255], [0.46, 3.09, 21.152], [3.96, 4.461, 22.626], [4.76, 5.061, 11.35], [9.404, 4.069, 18.398], [0.552, 2.091, 16.529], [8.457, 9.331, 17.323], [3.938, 8.589, 19.123], [2.486, 1.242, 15.515], [0.466, 8.47, 18.941], [0.458, 4.46, 22.623], [9.209, 7.226, 20.857], [0.63, 3.313, 19.077], [7.461, 6.904, 22.677], [3.932, 3.121, 19.054], [7.459, 3.094, 21.149], [2.208, 7.223, 20.864], [0.946, 8.014, 12.453], [3.957, 8.342, 21.154], [9.277, 7.679, 18.055], [7.459, 9.712, 22.625], [0.457, 9.709, 22.62], [0.501, 5.7, 18.208], [2.208, 1.973, 20.862], [2.678, 5.902, 16.503], [2.286, 3.212, 17.052], [3.956, 6.903, 22.682], [5.733, 2.709, 18.328], [9.21, 1.976, 20.862], [10.01, 7.348, 16.254], [1.197, 0.642, 17.74], [6.299, 5.302, 12.46], [3.958, 3.093, 21.152], [5.638, 6.211, 18.842], [3.79, 5.899, 19.021], [2.16, 9.603, 18.522], [2.208, 5.753, 22.255], [5.708, 4.508, 20.668], [3.958, 1.653, 22.678], [3.96, 9.711, 22.627], [7.045, 5.018, 16.041], [7.457, 1.654, 22.675], [9.206, 9.753, 20.667], [4.654, 1.774, 12.1], [8.242, 0.655, 16.738], [9.209, 4.503, 20.666], [0.458, 1.651, 22.681], [7.706, 3.343, 15.42], [0.674, 5.833, 15.993], [7.238, 0.674, 15.034], [9.208, 5.756, 22.249], [3.86, 0.423, 17.92], [0.459, 8.339, 21.149], [2.211, 4.502, 20.67], [2.671, 8.58, 16.783], [7.533, 3.658, 12.483], [6.173, 5.584, 14.413], [4.197, 8.464, 12.414], [5.722, 9.484, 18.345], [6.656, 0.935, 17.952], [3.67, 7.35, 16.223], [5.759, 4.638, 17.496], [0.981, 5.887, 14.03], [5.275, 7.349, 17.083], [3.362, 1.741, 16.81], [4.884, 2.385, 16.446]]}, "structure_after_r2SCAN": {"cell_angstrom": [10.5, 10.5, 28.0], "elements": "O O O O Si O O Si O Si O Si O O O O O Si Si O O Si Si Si O Si O O O Si O O O Si Si O O O Si O Si O O Si O Si O O Si O O O O O Si O O O O O O Si O Si Si O O O Si O O Si O O Hf O O O O O Hf O Hf Hf O O O Hf Hf O Hf Hf O O Hf Hf O O O O O O O O O Hf O O Hf Hf O O O O O O O Hf O O O Hf Hf Hf O Hf Hf O O O Hf O O O Hf O O O Hf O Hf O Hf O O O O Y Y O V O O O V O", "tags": "111010101100111010101010011111110101000001110000000000011001110011110001112212122212112122222111111122121221212212112121112111222212211221112122111111111111", "positions_angstrom": [[4.427, 7.252, 10.311], [7.525, 8.005, 9.871], [9.667, 2.314, 12.186], [5.884, 2.443, 5.59], [0.467, 1.523, 11.517], [0.564, 1.267, 5.505], [7.299, 1.425, 12.092], [8.22, 1.629, 8.39], [9.225, 6.19, 9.231], [3.448, 5.857, 10.455], [4.979, 0.571, 7.356], [3.121, 4.092, 7.773], [8.933, 8.633, 11.924], [0.345, 8.778, 9.927], [9.321, 2.016, 17.521], [8.508, 2.124, 5.351], [6.338, 7.406, 12.276], [9.2, 8.319, 5.968], [1.62, 8.17, 9.093], [8.0, 7.351, 5.362], [5.666, 0.757, 10.027], [5.835, 0.018, 8.609], [7.684, 7.743, 11.455], [1.862, 1.843, 8.868], [3.276, 1.653, 5.722], [4.254, 8.133, 8.95], [8.315, 1.721, 9.967], [3.366, 4.783, 9.224], [0.211, 5.499, 11.398], [1.183, 6.32, 12.406], [8.802, 3.962, 10.344], [2.724, 6.075, 11.976], [7.012, 6.582, 7.639], [9.328, 5.417, 10.616], [3.934, 6.487, 6.26], [2.987, 9.083, 9.244], [9.583, 1.3, 7.587], [5.411, 6.386, 5.566], [4.66, 1.943, 6.54], [0.157, 7.94, 5.318], [6.974, 6.236, 6.037], [0.169, 10.493, 11.922], [3.096, 1.713, 9.913], [8.295, 2.7, 11.261], [1.915, 0.639, 7.776], [9.534, 1.0, 5.984], [1.792, 3.168, 7.905], [2.84, 7.321, 5.401], [8.152, 7.243, 8.599], [7.395, 0.229, 8.202], [2.162, 9.77, 5.515], [4.149, 7.168, 7.702], [7.429, 4.682, 5.719], [3.195, 5.057, 6.485], [1.643, 8.293, 5.898], [3.081, 10.199, 11.788], [2.04, 6.748, 9.704], [9.048, 9.944, 5.716], [7.467, 2.858, 7.632], [8.19, 6.136, 11.593], [5.804, 9.836, 12.271], [5.845, 0.784, 11.642], [4.41, 3.12, 7.629], [1.981, 0.748, 6.13], [3.184, 1.274, 11.506], [0.575, 1.767, 9.909], [5.568, 8.97, 8.715], [1.862, 2.004, 12.186], [7.337, 3.072, 6.024], [9.196, 7.953, 7.57], [1.437, 8.235, 7.495], [10.488, 8.965, 11.503], [3.833, 7.57, 14.436], [10.243, 4.024, 16.178], [2.186, 0.451, 22.039], [0.433, 6.85, 22.463], [8.245, 5.726, 17.453], [2.189, 9.698, 20.455], [7.479, 3.335, 18.838], [5.686, 9.705, 20.451], [9.185, 0.452, 22.037], [5.686, 7.178, 20.652], [2.24, 4.563, 18.367], [5.686, 0.455, 22.035], [7.175, 7.78, 18.836], [9.707, 1.327, 15.038], [5.686, 1.928, 20.645], [8.142, 2.06, 13.954], [7.437, 8.292, 20.935], [7.436, 4.409, 22.408], [5.685, 5.704, 22.04], [0.437, 3.037, 20.937], [3.937, 4.409, 22.412], [4.792, 5.057, 11.277], [9.355, 4.019, 18.214], [0.511, 2.062, 16.399], [8.357, 9.272, 17.104], [3.962, 8.484, 18.904], [2.51, 1.146, 15.279], [0.447, 8.442, 18.725], [0.436, 4.407, 22.408], [9.186, 7.173, 20.642], [0.608, 3.247, 18.853], [7.439, 6.852, 22.462], [3.887, 3.041, 18.843], [7.437, 3.042, 20.934], [2.186, 7.17, 20.649], [0.92, 7.938, 12.356], [3.935, 8.29, 20.939], [9.23, 7.654, 17.877], [7.436, 9.66, 22.41], [0.434, 9.657, 22.406], [0.485, 5.649, 18.035], [2.186, 1.92, 20.647], [2.646, 5.8, 16.324], [2.263, 3.145, 16.819], [3.934, 6.85, 22.467], [5.695, 2.681, 18.113], [9.187, 1.923, 20.647], [9.938, 7.3, 16.085], [1.283, 0.614, 17.538], [6.306, 5.318, 12.394], [3.935, 3.041, 20.937], [5.558, 6.208, 18.667], [3.732, 5.836, 18.844], [2.18, 9.526, 18.308], [2.185, 5.701, 22.04], [5.685, 4.456, 20.453], [3.935, 1.6, 22.463], [3.937, 9.659, 22.412], [6.995, 5.066, 15.928], [7.435, 1.602, 22.46], [9.183, 9.701, 20.452], [4.624, 1.786, 12.103], [8.218, 0.615, 16.569], [9.187, 4.45, 20.451], [0.436, 1.599, 22.466], [7.652, 3.359, 15.429], [0.619, 5.791, 15.847], [7.169, 0.713, 14.901], [9.186, 5.703, 22.034], [3.869, 0.298, 17.691], [0.437, 8.287, 20.934], [2.188, 4.449, 20.456], [2.612, 8.466, 16.584], [7.552, 3.682, 12.486], [6.064, 5.557, 14.319], [4.191, 8.487, 12.333], [5.739, 9.453, 18.125], [6.638, 0.912, 17.782], [3.632, 7.244, 16.035], [5.711, 4.616, 17.347], [0.906, 5.81, 13.902], [5.251, 7.266, 16.858], [3.314, 1.638, 16.607], [4.832, 2.321, 16.264]]}, "run_times": ["melt and quench of 2 cells with the learned potential PET-MAD, 64 runs (156 atoms): 1,928 to 7,287 s each on 4 vCPUs (AMD EPYC, Intel Xeon).", "r²SCAN relaxation, 128 runs (156 atoms): 80 to 894 s each on 16 vCPUs (AMD EPYC, Intel Xeon).", "HSE06 single point, 4 runs (156 atoms): 507 to 569 s each on 16 vCPUs (AMD EPYC)."]}